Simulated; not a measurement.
{"formula": "NiTa2O6", "space_group": "P4_2/mnm", "property": "sound speeds, the Debye temperature, and rough estimates of the thermal conductivity", "method": {"name": "Christoffel's equation for sound, starting from the crystal as relaxed in vdW-DF3-opt2", "program": "VASP 6.6.1", "run_in": "vdW-DF3-opt2", "by_quantity": ["Debye temperature, longitudinal speed of sound, transverse speed of sound: vdW-DF3-opt2, from the elastic constants"], "in_general": "The elastic constants, from strained cells in the ground state's own method, give the speeds and the Debye temperature. Cahill's model gives the conductivity of a glass, and Slack's formula a rough one for the crystal, with no scattering calculated and the anharmonicity guessed from Poisson's ratio. In our test on 51 measured crystals, with r²SCAN's elastic constants, Slack's was typically off by a factor of 2.6, either way. The ground state's own program gives the stresses. Our own scripts fit the elastic constants to them, and apply the published formulas."}, "structure": {"cell": {"a": 4.742, "c": 9.078}, "sites": [["Ni", "2a", 0, 0, 0], ["Ta", "4e", 0, 0, 0.3311], ["O", "4f", 0.308, 0.308, 0], ["O", "8j", 0.2974, 0.2974, 0.3272]], "relaxed_in": "vdW-DF3-opt2", "starting_structure": "a measured one from the Crystallography Open Database"}, "values": {"longitudinal_sound_speed_of_a_polycrystal_in_km/s": 6.09, "shear_sound_speed_of_a_polycrystal_in_km/s": 3.19, "Debye_mean_of_the_sound_speeds_in_km/s": 3.49, "highest_sound_speed_in_any_direction_in_km/s": 6.81, "lowest_sound_speed_in_any_direction_in_km/s": 2.12, "acoustic_impedance_of_a_polycrystal_in_MRayl": 51.2, "Debye_temperature_from_the_elastic_constants_in_K": 462, "least_lattice_thermal_conductivity_at_300_K_by_Cahill's_model_in_W/(m_K)": 1.16, "lattice_thermal_conductivity_at_300_K_by_Slack's_formula_in_W/(m_K)": 5.6}, "notes_on_the_results": {"notes": ["Sound, from the elastic constants by VASP's vdW-DF3-opt2: in a polycrystal 6.09 km/s lengthwise and 3.19 in shear, from a bulk modulus of 197 GPa, a shear modulus of 85.6 GPa and a density of 8.40 g/cm³. Its acoustic impedance is 51.2 MRayl.", "The three waves' speeds in km/s are 5.39, 4.67 and 3.18 along a; 6.62, 3.18 and 3.18 along c. Over all directions they range from 2.12 to 6.81.", "Debye temperature: 462 K, from a mean speed of 3.49 km/s, which is over the single crystal's directions and weights the slowest waves most.", "Cahill's model gives 1.16 W/(m K) at 300 K for the conductivity that its lattice would have as a glass, which is roughly the least that it could have.", "Slack's formula gives 5.6 W/(m K) at 300 K, for 18 atoms in the primitive cell and a Grüneisen parameter of 1.84, which is only guessed from Poisson's ratio, 0.31. No scattering of phonons was calculated."]}, "run_times": {"this_calculation": ["The learned potential PET-OMat, finite-difference Hessian to precondition DFT's relaxation, 7 runs (36 atoms): 12 to 15 s each on 4 vCPUs (Intel Xeon), summing to 91 s.", "VASP, vdW-DF3-opt2 relaxation in a fixed cell for the elastic constants, 7 runs (36 atoms, 54 k-points, spin-polarised): from 24 min (3 steps) to 76 min (5 steps) on 32 vCPUs, summing to 5.3 h.", "Together these used 169 vCPU-hours."]}}